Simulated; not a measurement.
{"film": "amorphous Ga–Zn oxide (Ga:Zn = 1:2)", "defect": "one added H", "method": "Plane-wave PAW DFT in VASP 6.6.1, with the potentials In_d, Ga_d_GW, Zn, O and H, at 450 eV, in a periodic amorphous cell of about 72 metal atoms, made self-consistent at the one k-point (¼, ¼, ¼). Each run begins with a rough one in PBEsol, which in a charged cell gives a BRMIX warning, as it starts from neutral atoms. Every run is a single point at a structure that r²SCAN relaxed in our DFT code, in a cell that a learned potential had quenched. A defect's structure is a minimum from a search about one site. It needn't be the lowest there, nor its charge the stable one. The cell has one defect for about 100 O, and a uniform background cancels any charge. Its O are matched to the perfect film's by the least movement, which also names any vacant site, and a distance from the defect is from the nearest of that site and its H. r²SCAN and LAK are meta-GGAs, and HSE06 is a screened hybrid. A shift is a core electron's binding energy, as XPS sees it, less its element's mean in the perfect cell. An initial-state shift has no hole, and is that of the depth of r²SCAN's 1s level, for the metals too. A shift with the hole comes from the cost in total energy of taking an electron from one atom's O 1s, In 3d, Ga 2p or Zn 2p shell and out of the cell, while the valence electrons relax, without spin, and the atoms and the other core electrons are held. That cost less the 1s level's depth is set against its mean over eight O, or two atoms of that metal, drawn at random from the perfect cell, and the difference is added to the initial-state shift. A defect's cell is aligned with the perfect one on the levels of the half of the atoms that lie furthest from the defect. The atoms described are any hydroxyl's O, the nearest metal to any H on metal and, where electrons are trapped, the nearby metal or pair of metals whose spheres gain most s electrons in r²SCAN. Beside an H, those must also match the metals that hold the electrons in our DFT code. If that leaves no O or no metal, the most changed one is added, which is that within 4 Å whose 1s level the defect moves most, up or down. In, Ga and Zn count as bonded to O within 2.65, 2.35 and 2.5 Å, and to H within 2.45, 2.2 and 2.25, and H to O within 1.3.", "film's_making": "The film is modelled by 7 cubic, periodic and stoichiometric cells of 156 atoms, with no surface and no hydrogen of their own. A learned potential cooled each from a melt, at 30 K/ps from 1,900 to 700 K, at no pressure. Most compositions were cooled more slowly, but those like this one then tend to crystallise. 1 more of this film's cells was dropped for beginning to crystallise. r²SCAN relaxed the cells to zero pressure, though a cube keeps a shear stress of about 1 GPa, and aged them: it put a vacancy (neutral, and +2) or a proton at each O, or a hydride beside each metal atom, relaxed, undid that and relaxed again, and kept any form that was over 0.04 eV lower with no O–O or metal–metal bond. A wider search can still find lower ones. A sputtered or ALD film isn't made so, and its structure may differ.", "known_errors": "An initial-state shift can have the wrong sign beside a defect: in our first 450 or so defects, r²SCAN's hole added 0.4 to 1.0 eV at a hydroxyl, and took 0.3 to 1.0 eV from a metal with trapped electrons, 0.2 ± 0.1 from a hydride's metal and 0.1 ± 0.2 from an O beside a vacancy. Beside a charged defect that was alone, with no free carriers, the shifts would be roughly 0.2 eV higher for each positive charge and lower for each negative one, which can be 100% of them, and that isn't added. The few drawn atoms leave the zero of the shifts with a hole unsure by about 0.04 eV, or 8% of a shift of 0.5 eV. In five defects' cells, a cutoff of 600 eV or four k-points moved r²SCAN's shifts by at most 0.01 eV, or 2% of their mean size. Between gases, such shifts were within about 5% of those of PySCF with all electrons, though each metal had only two or three gases. No larger cell was tried, and no second code has repeated a film.", "lab_check": "Against hydroxyls' measured O 1s shifts in eight crystalline hydroxides and oxyhydroxides, r²SCAN's were 14% (0.16 eV) off on average, mostly too small, which passes our bar of 25%. LAK's and HSE06's were 12% off. In amorphous InGaZnO₄, ZnGa₂O₄ and ZnAl₂O₄, seven separations of O 1s from a metal's line, less the same in that metal's own oxide, were 92% (0.23 eV) off in r²SCAN, which misses that bar, though the sources themselves scatter by 0.1 to 0.3 eV. The shifts of metal–metal bonds in GaSe and InSe had the right sign and were 33% too small, but are too few for a test. No shift at a vacancy or a hydride was checked.", "series": "XPS shifts: added H atoms in amorphous Ga–Zn oxide (Ga:Zn = 1:2)", "cell": {"name": "cell 2, site 134", "atoms_with_no_defect": "Ga24 Zn48 O84", "side_Å": 12.45, "film's_density_g/cm³": 5.14}, "charge": "−1", "hydrogen_is": "a hydroxyl", "atoms_within_4_Å_of_the_defect_or_described_below,_by_their_numbers_in_this_cell,_xyz_in_Å": "H 156: 0.00 0.00 0.00; O 138: -0.51 -0.43 0.71; O 91: 1.34 0.30 -1.39; Zn 60: 0.59 -1.29 2.04; Zn 64: -2.40 -0.06 1.24; Zn 24: -1.91 2.01 -0.56; Ga 1: 0.15 0.44 -2.89; O 145: -0.45 2.88 0.26; O 78: -0.87 -1.14 -2.65; Ga 9: 2.40 -1.22 -1.37; O 82: -0.97 1.91 -2.32; O 134: -3.13 0.48 -0.52; Zn 63: -2.60 -1.06 -1.56; Zn 58: -0.30 -2.75 -1.70; Zn 54: 2.57 1.76 -0.96; O 76: 1.52 -2.78 -1.11; O 120: 0.85 1.67 2.90; O 122: 0.03 -3.07 1.61; O 114: -2.08 1.34 2.53; O 94: 2.56 -1.01 2.29; Zn 44: 2.59 0.93 2.32; O 135: -2.09 -2.81 -0.84; Zn 42: -1.76 -2.96 1.08; Ga 16: -0.13 2.98 2.03; Zn 57: 0.10 3.43 -1.53; O 85: 3.08 2.16 0.85; O 141: 3.78 -0.84 -0.29; Zn 45: -0.72 0.74 3.82; O 117: -0.64 -1.20 3.72", "about_this_form": ["A wider search in r²SCAN has since found a lower form at this site and charge.", "In r²SCAN this form's highest filled level lies over the conduction edge or within 0.3 eV of it, so in a larger cell the band may take its electrons.", "Its H is bonded as at charge +1, and metals nearby trap the two further electrons. Except in Ga-rich films with no In, such forms nearly always lie over their site's form at +1 in HSE06, even with the Fermi level at the conduction edge."], "atoms": [{"line": "O 1s of atom 138", "is": "a hydroxyl's O", "neighbours_(and_how_many_O_each_metal_has)": "Zn at 1.93 Å (4 O), Zn at 2.00 Å (4 O); H at 0.973 Å", "from_the_defect_Å": 0.97, "in_the_perfect_film": "Ga at 1.88 Å (4 O), Zn at 1.95 Å (4 O), Zn at 1.99 Å (4 O)", "moved_from_there_Å": 0.36, "initial-state_shift_in_r²SCAN_eV": -0.21, "of_which_the_change_from_the_perfect_film_eV": 0.32, "shift_with_the_hole_eV": {"r²SCAN": 0.47, "LAK": 0.61, "HSE06": 0.45}}, {"line": "Ga 2p of atom 1", "is": "a metal with a share of the trapped electrons", "neighbours": "O at 1.90, 1.92 and 1.94 Å; nearest metal Ga at 2.55 Å", "from_the_defect_Å": 2.93, "in_the_perfect_film": "O at 1.82, 1.84, 1.87 and 1.88 Å; nearest metal Zn at 2.85 Å", "moved_from_there_Å": 1.56, "s_electrons_gained_in_r²SCAN": 0.14, "initial-state_shift_in_r²SCAN_eV": -0.46, "of_which_the_change_from_the_perfect_film_eV": -0.11, "shift_with_the_hole_eV": {"r²SCAN": -1.26, "LAK": -1.29, "HSE06": -1.41}}], "other_atoms_within_4_Å": {"columns": "the atom (and its neighbours), its distance from the defect in Å, its initial-state shift in r²SCAN, and the change in that from the perfect film, in eV", "rows": ["O 91 (Ga2Zn) 1.95 -0.01 0.15", "Zn 60 (4 O) 2.49 -0.17 -0.14", "Zn 64 (4 O) 2.70 -0.24 0.03", "Zn 24 (4 O) 2.82 -0.05 -0.12", "O 145 (GaZn2) 2.93 -0.43 -0.04", "O 78 (GaZn3) 3.01 -0.50 -0.06", "Ga 9 (4 O) 3.02 -0.39 0.07", "O 82 (GaZn3) 3.15 -0.34 -0.24", "O 134 (Zn4) 3.21 0.14 0.15", "Zn 63 (4 O) 3.22 -0.42 -0.25", "Zn 58 (4 O) 3.25 -0.26 -0.07", "Zn 54 (4 O) 3.26 0.22 0.02", "O 76 (GaZn2) 3.35 -0.28 -0.01", "O 120 (GaZn3) 3.45 -0.48 -0.48", "O 122 (GaZn2) 3.47 -0.65 -0.15", "O 114 (GaZn2) 3.54 -0.30 -0.09", "O 94 (GaZn3) 3.58 0.42 0.02", "Zn 44 (4 O) 3.60 0.01 -0.32", "O 135 (Zn4) 3.61 -0.47 0.01", "Zn 42 (4 O) 3.61 -0.56 -0.05", "Ga 16 (4 O) 3.61 -0.27 -0.04", "Zn 57 (4 O) 3.75 0.00 0.03", "O 85 (GaZn2, was GaZn3) 3.86 0.01 -0.34", "O 141 (Ga2) 3.88 -0.88 0.01", "Zn 45 (4 O) 3.96 -0.49 -0.31", "O 117 (Zn4) 3.96 -0.06 0.00"]}, "initial-state_shifts_in_r²SCAN_of_the_cell's_83_O_other_than_a_hydroxyl's": {"mean_change_from_the_perfect_film_of_the_14_within_4_Å_eV": -0.08, "greatest_eV": {"here": 0.85, "at_the_same_sites_in_the_perfect_film": 0.9}, "number_over_+0.8_eV": {"here": 3, "at_the_same_sites_in_the_perfect_film": 3}}, "rough_addition_to_the_shifts_beside_the_defect_if_it_were_alone,_with_no_background_or_free_carriers,_as_a_point_charge_in_the_film's_calculated_static_permittivity_eV": -0.26, "mean_seconds_for_one_hole_on_16_vCPUs,_with_the_last_two_starting_from_r²SCAN's_orbitals": {"the start in PBEsol": 237, "r²SCAN": 306, "LAK": 322, "HSE06": 2270}, "run_times": ["r²SCAN ground state, with core levels and field gradients, in VASP, 2 runs (156 to 157 atoms): 487 to 499 s each on 16 vCPUs (Intel Xeon).", "single points with a core hole in r²SCAN, then LAK, then HSE06, in VASP, 2 runs (157 atoms): 2,920 to 3,354 s each on 16 vCPUs (AMD EPYC, Intel Xeon).", "LAK ground state, with core levels and field gradients, in VASP (157 atoms): 539 s on 16 vCPUs (Intel Xeon).", "HSE06 ground state, with core levels and field gradients, in VASP (157 atoms): 2,326 s on 16 vCPUs (AMD EPYC)."]}